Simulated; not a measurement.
{"material": "amorphous In₇₃Ga₂₇ oxide", "nominal_atomic_percent": {"Ga": 10.8, "In": 29.2, "O": 60.0}, "how_its_cells_were_made": "The learned potential PET-MAD-S 1.6 cooled 6 melts of about 100 atoms (starting temperature 3300 to 3700 K) at 76 to 250 K/ps, with its pressure corrected to DFT's, to 45% of their starting temperature, and then to 300 K in a few ps. VASP, in r²SCAN+rVV10 without spin, then relaxed each glass's atoms and volume at 0 K. Springs kept the hot anions from pairing. So fast a quench leaves more disorder than a real glass has, and the composition may really crystallise or unmix.", "cell": "Number 3 of 6. One cell's values scatter about the glass's.", "atoms_in_the_cell": {"Ga": 11, "In": 29, "O": 60}, "structure": {"method": "A learned potential's quench, last relaxed in r²SCAN+rVV10 by our DFT code.", "cubic_cell_side_angstrom": 10.895, "positions_angstrom": {"Ga": [[3.93, 0.71, 6.74], [0.41, 3.97, 8.25], [8.56, 2.16, 7.72], [3.66, 9.01, 4.44], [9.45, 7.55, 5.01], [2.67, 7.49, 0.96], [8.18, 0.45, 0.95], [8.81, 8.48, 10.32], [0.65, 9.84, 4.72], [7.35, 2.95, 2.63], [0.3, 6.11, 10.79]], "In": [[5.4, 10.01, 1.22], [5.92, 4.45, 8.68], [5.48, 8.78, 8.97], [8.8, 5.98, 8.11], [10.88, 8.26, 2.19], [3.83, 4.52, 0.42], [2.58, 9.74, 9.72], [6.51, 3.39, 5.49], [5.71, 1.23, 9.27], [5.67, 0.26, 3.93], [10.58, 0.51, 9.97], [2.95, 6.43, 8.44], [6.2, 6.53, 0.27], [7.71, 9.47, 6.81], [1.45, 6.18, 5.12], [8.64, 3.66, 10.46], [0.21, 8.47, 7.56], [8.71, 5.54, 2.16], [1.37, 2.7, 4.6], [1.1, 4.08, 1.95], [7.16, 8.3, 3.21], [2.23, 0.27, 2.06], [2.56, 2.3, 9.73], [6.01, 6.51, 6.12], [4.09, 5.58, 3.46], [9.06, 0.52, 4.16], [3.43, 3.72, 6.68], [9.59, 4.15, 5.31], [0.51, 0.94, 7.02]], "O": [[0.27, 4.59, 3.88], [2.28, 10.06, 3.86], [7.19, 4.9, 6.97], [5.14, 9.01, 3.29], [5.65, 5.12, 4.65], [9.34, 10.05, 0.22], [4.52, 5.45, 7.3], [4.57, 3.02, 9.9], [4.75, 5.78, 9.91], [4.3, 0.53, 2.27], [4.49, 10.35, 5.56], [7.55, 5.45, 9.78], [4.22, 8.98, 10.81], [0.65, 9.78, 9.11], [10.12, 4.65, 0.87], [6.94, 8.4, 10.58], [9.83, 7.34, 0.48], [8.22, 4.22, 3.74], [1.2, 6.38, 1.69], [1.29, 9.96, 6.46], [9.21, 8.06, 8.56], [1.89, 0.63, 10.87], [10.89, 1.01, 5.0], [3.56, 8.47, 8.27], [8.54, 1.56, 2.46], [3.41, 7.21, 4.69], [1.77, 9.07, 1.3], [7.24, 3.99, 1.15], [10.37, 10.02, 3.24], [9.45, 0.58, 7.92], [9.16, 1.73, 10.79], [5.06, 2.35, 6.74], [6.38, 10.48, 8.12], [1.4, 6.84, 7.08], [7.11, 2.65, 8.81], [7.26, 10.15, 2.27], [2.7, 4.47, 4.93], [1.3, 2.06, 2.65], [2.3, 4.23, 8.33], [6.65, 7.72, 7.65], [6.88, 6.55, 2.15], [3.69, 0.6, 8.61], [9.65, 9.1, 6.04], [3.32, 4.05, 2.33], [6.06, 2.31, 3.77], [0.73, 2.06, 8.79], [7.46, 7.77, 5.17], [9.41, 3.67, 8.41], [9.67, 6.08, 6.12], [1.85, 3.95, 10.89], [0.32, 3.43, 6.42], [7.38, 10.67, 5.08], [9.17, 7.34, 3.17], [4.17, 6.56, 1.51], [2.48, 1.77, 6.23], [6.47, 0.58, 0.16], [0.46, 7.85, 4.42], [10.74, 5.6, 9.08], [1.94, 7.02, 10.19], [8.37, 2.46, 5.89]]}}, "density": {"method": "The volume that VASP's r²SCAN+rVV10 gave after the learned potential's quench.", "known_error": "It was 4% from the measured density (root mean square) in 45 oxide glasses and dense films.", "g_per_cm3": 6.49}, "thermal_conductivity": {"method": "Calculated by the harmonic theory of Allen and Feldman, in r²SCAN+rVV10 without spin, by our plane-wave PAW DFT code. That relaxed the cell's atoms again at its volume, to 0.003 eV/Å, and found its force constants by perturbation theory, at 500 eV and Γ. They were interpolated to 4×4×4 wavevectors, with the long-ranged forces of the Born charges. A mode's diffusivity sums its couplings to the others by the heat flux, and we gave that sum's delta function a Gaussian's standard deviation of 1 meV, which is four spacings of the lower half of the modes. The modes have Bose–Einstein statistics, and the structure is frozen at every temperature. Anharmonicity, the long free paths of sound waves, any electrons' heat and a film's interfaces are left out.", "known_error": "It usually reads low, and it failed its check on films. For about 55 bulk oxide glasses at room temperature, it gave a median 0.8 of the measured value, and 0.65 to 1.1 for eight in ten. About a quarter of those were measured as diffusivities, which we multiplied by our own heat capacities. For 19 oxide and nitride films the median was 0.8 too, but that range was 0.5 to 1.6, and it predicted the changes between one laboratory's films no better than assuming none. In–Zn and In–Ga–Zn oxides read 0.45 to 0.75, and no oxide of Hf or Zr could be checked. Other temperatures are nearly unchecked, and the cold values can be much lower still, as Si₃N₄'s was at 100 K.", "at_300_k_w_per_m_k": 0.764, "along_x_y_and_z_at_300_k_w_per_m_k": [0.761, 0.717, 0.814], "by_temperature_w_per_m_k": {"100 K": 0.429, "150 K": 0.563, "200 K": 0.655, "250 K": 0.72, "300 K": 0.764, "400 K": 0.818, "500 K": 0.847, "600 K": 0.865}}, "dielectric_response": {"method": "Perturbation theory in r²SCAN+rVV10 by our DFT code, on a shifted 2×2×2 mesh, with the ions' part from the harmonic modes at Γ. One soft mode can dominate that part in a cell.", "known_error": "These weren't themselves checked against measurements. In 356 oxide cells both constants were a median 2% above those of a method in VASP, whose static constant erred by about 25% against measured oxides. That one was 1.6 to 1.8 times too high for five of nine films with much La or Zr, and only 0.4 to 0.6 of the four highest measured constants, those of Nb₂O₅, SrTa₂O₆, LaLuO₃ and a bismuth borate.", "electronic_dielectric_constant": 4.3, "static_dielectric_constant": 20.1, "mean_born_charges_e": {"Ga": 2.97, "In": 3.24, "O": -2.11}}, "notes_on_the_results": {"remarks": ["3 of the 6 melts showed Bragg peaks at first, and ended amorphous only when cooled again, faster."]}, "run_times": ["r²SCAN+rVV10 relaxation, perturbation theory with a field and Allen–Feldman sums in our DFT code (100 atoms): 649 s on 16 vCPUs (AMD EPYC)."]}